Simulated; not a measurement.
{"formula": "Na4LaNp3Se8", "space_group": "R-3m", "property": "Mössbauer parameters", "of": {"nucleus": "237Np"}, "method": {"name": "r²SCAN+rVV10", "program": "dft", "known_error": "In our tests its isomer shifts missed 6 measured ones by 6 mm/s on average, of a range of 92."}, "notes": ["The parameters are for atoms at rest. They are calculated with harder PAW data than usual. Velocities are for the γ ray of 59.54 keV. The coupling is eQVzz, for the ground level's tabulated quadrupole moment Q of +3886 mb (Stone, IAEA, INDC(NDS)-0833, 2021).", "The isomer shift is against NpAl₂, from the density at the nucleus by a straight line that is fitted to the measured shifts of 6 sites. So few sites, of which only one is in a metal, make the known error itself unsure. The one of Np(VI) was missed by 16 mm/s when it was left out of the fit. We haven't compared this nucleus's calculated couplings with measured ones.", "Spin–orbit coupling is left out, which can move the gradients at and beside Np. In our tests it moved some heavy elements' by next to nothing, and Bi's in Bi₂Se₃ by over half.", "The gradients are those of the magnetic state, whose order, uneven filling of the orbitals or slight distortion can give a site a gradient or an asymmetry that the structure's symmetry forbids.", "The remaining notes are on the crystal's structure and ground state.", "A partly filled 5f shell has several states in r²SCAN, and a calculation can end in one that is up to 0.1 eV per atom above the lowest, with another gap and another ranking of the magnetic orders.", "The ground state's moments on neptunium are the spins alone, without the orbital moments that spin–orbit coupling brings. The real moments on neptunium, and their order, may be quite different, or they may vanish.", "r²SCAN puts the filled 5f levels of neptunium too high and the empty ones too low, so the real gap may be much wider than r²SCAN's.", "The ground state's two gaps alone don't show whether spin–orbit coupling has inverted the bands.", "With spin–orbit coupling a gap in r²SCAN+rVV10 is usually too narrow, unless the bands are inverted, so it needn't be nearer the real one than the gap without.", "r²SCAN+rVV10 can choose the wrong magnetic order, or give one to a crystal that really has none."], "caution": "The crystal's structure or ground state is in some doubt; see the notes after the results.", "values": {"sites": {"Np": {"isomer_shift_mm_per_s": 23, "quadrupole_coupling_mm_per_s": null}}}, "structure": {"cell": {"a": 8.541, "c": 20.499}, "sites": [["Na", "3a", 0, 0, 0], ["Na", "9e", 0.5, 0, 0], ["La", "3b", 0, 0, 0.5], ["Np", "9d", 0.5, 0, 0.5], ["Se", "6c", 0, 0, 0.2455], ["Se", "18h", 0.1644, 0.8356, 0.0866]], "relaxed_in": "r²SCAN+rVV10", "starting_structure": "a calculated one from the Alexandria database"}, "ground_state": {"method": "r²SCAN+rVV10", "program": "dft", "energy_above_hull_meV_per_atom": 0, "magnetic_order": "ferromagnetic", "kind_of_order_is_decided_in_this_method": false}, "notes_on_the_results": {"notes": ["At Np the calculation gives a quadrupole coupling eQVzz of +17.41 mm/s, from Vzz = +8.90 along c and η = 0.09, with Vzz in 10²¹ V/m².", "No quadrupole coupling is given as a value, since the f shell may be partly filled, and this calculation can't be relied on for which of its orbitals are filled.", "No hyperfine field is given, since at Np it usually comes mostly from the 5f electrons' orbital moment, which needs spin–orbit coupling.", "The remaining notes are on the crystal's structure and ground state.", "The magnetic order is undecided, since the lowest states are too close to rank with confidence.", "The gap depends on the order: in r²SCAN+rVV10 and on the same k-points, another state, with opposed spins and no net moment, has a gap that is 0.16 eV wider."]}, "run_times": {"this_property": ["r²SCAN+rVV10 single point with electric field gradients (16 atoms, 98 k-points, spin-polarised, 800 eV cutoff): 30 min on 16 vCPUs (Intel Xeon)."]}}